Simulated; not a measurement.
{"formula": "LaY2ScIn4", "space_group": "R-3m", "property": "optical response and colour of a metal", "method": {"name": "r²SCAN", "program": "dft", "known_error": "In our tests on 21 metals, its reflectance near 633 nm missed the measured one by 4 percentage points in the median, but by 19 to 28 in copper, TiN and AuAl₂, and in an earlier test by 38 in VN."}, "notes": ["The spectrum is that of independent particles, without local fields or spin–orbit coupling. The free electrons' damping isn't calculated, but taken as 0.1 eV. The transitions between bands are smeared by 0.1 eV, and their lifetimes, which would smooth peaks and dips, are left out.", "A reflectance is a flat surface's at normal incidence, and the colour is that of its mirror reflection in daylight. They and ε are means over polarisations. The film is free-standing and has that mean ε, and the sunlight is AM1.5G. The sphere is far smaller than the wavelength, and a value for a range is a mean over photon energy.", "r²SCAN misplaces the f levels of La, so the transitions from or to them are unreliable.", "The lowest plasmon is taken as the first energy at which ε₁ rises through zero with an ε₂ under 2, or under 5 if that zero is sharp. The strongest peak of energy loss can lie far higher. Over 8 eV ε₁ often grazes zero, so the plasmon can be many eV wide, and another zero could have counted. Its energy hasn't been tested against measurement."], "values": {"unscreened_plasma_energy_of_free_electrons_eV": 3.61, "polarisation_of_plasmon_and_onset": "none, as they are those of the mean ε", "lowest_plasmon_eV": 12.26, "interband_onset_eV": null, "reflectance_percent": {"450 nm": 58, "550 nm": 59, "633 nm": 61, "650 nm": 61}, "permittivity_at_633_nm": {"ε1": -5.5, "ε2": 23}, "interband_ε2": {"0.5 eV": 21, "0.75 eV": 33, "1 eV": 40, "1.25 eV": 37, "1.5 eV": 35, "2 eV": 22, "3 eV": 11, "5 eV": 6.6}, "plasmonic_quality_−ε1/ε2_at_633_nm": 0.24, "colour_CIELAB": {"L*": 81, "a*": 0, "b*": 0, "C*": 1}, "sunlight_absorbed_by_an_opaque_piece_percent": 40, "daylight_through_a_10_nm_film_percent": 21, "width_of_hyperbolic_range_eV": 0.0, "absorption_of_a_small_sphere_in_water_um2_per_um3": {"400 to 700 nm": 16, "700 to 1350 nm": 4.0}, "mean_interband_ε2_from_800_to_2500_nm": 35}, "structure": {"cell": {"a": 5.307, "c": 26.259}, "sites": [["La", "3a", 0, 0, 0], ["Y", "6c", 0, 0, 0.2487], ["Sc", "3b", 0, 0, 0.5], ["In", "6c", 0, 0, 0.1289], ["In", "6c", 0, 0, 0.3799]], "relaxed_in": "r²SCAN", "starting_structure": "a calculated one from the Alexandria database"}, "ground_state": {"method": "r²SCAN", "program": "dft", "energy_above_hull_meV_per_atom": 67, "magnetic_order": "none"}, "notes_on_the_results": {"notes": ["The mean ε₁ first rises through zero at 0.52 eV, but with an ε₂ of 31 that is too damped to count as a plasmon. The lowest zero that is sharp, or has little loss, is the plasmon at 12.26 eV.", "Up to 8 eV, the mean ε₂ of the transitions between bands has a local peak of 40 at 1.0 eV. It is already over 1 at 0.3 eV, the lowest energy that is looked at, so no onset is given. A clear window, in which it stays under 1 just above the plasmon, is looked for only where the plasmon lies under 5 eV.", "The absorption of a small sphere of it in water has no strong, clear peak between 0.5 and 5 eV, but rises to 72 μm² per μm³ by 5 eV. The sphere's plasmon needs ε₁ near −3.5 and a small ε₂.", "From 1.04 eV to 1.13 eV, ε₁ is negative for one polarisation and positive for another. But to count as hyperbolic it has to be larger in size than ε₂ in both, and no such range is 0.05 eV wide. Within that stretch it comes nearest at 1.08 eV, where ε is 13 + 38i across c and −0.86 + 39i along c."]}, "run_times": {"this_property": ["r²SCAN single point with independent-particle optics (8 atoms, 256 k-points, 136 bands, k·p interpolation between the k-points): 86 s on 4 vCPUs (AMD EPYC)."]}}